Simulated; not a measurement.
{"formula": "La3Zn2In", "space_group": "Cmmm", "property": "relaxed structure and formation energy", "method": {"name": "r²SCAN", "program": "dft", "known_error": "On alloys and other crystals with few anions or none in our tests, it missed measured formation enthalpies by 0.05 eV per atom and volumes by 1.5% on average. Its competing phases and elements may have used any of our builds. Put on one zero, their energies agreed within 0.13 meV per atom in nine of ten, but about one magnetic run in fifty ended in another state."}, "notes": ["A learned potential took the relaxation's first steps, and DFT finished it. No distortion of lower symmetry was looked for, except any that an order of spins or orbitals brings, so the crystal may be unstable against one.", "The hull is built from a list of measured and predicted phases of these elements, in the same method. Most of those were relaxed by a learned potential and then loosely by DFT, which in a few left the potential's cell as it was.", "The states at the Fermi level are averaged over about 0.1 eV.", "A label such as La1 counts that element's sites, in the structure's order.", "The formation energy is relative to double hcp La, hcp Zn and tetragonal In."], "values": {"formation_energy_eV_per_atom": -0.415, "energy_above_hull_meV_per_atom": 35, "cohesive_energy_eV_per_atom": 3.27, "band_gap_eV": 0.0, "states_at_fermi_level_per_eV_per_atom": 1.16, "unenhanced_sommerfeld_coefficient_mJ_per_K2_per_mol_of_atoms": 2.73, "density_g_per_cm3": 6.51, "volume_Å3_per_atom": 28.14, "magnetic_order": "none", "dimensions_of_bonding": 3, "is_polar": false, "nearest_neighbours_Å": {"La–Zn": 3.23, "La–In": 3.32}, "neighbours": {"La1": "4 Zn at 3.28 Å, 4 In at 3.32 Å and 6 La (2 at 3.82 and 4 at 3.95 Å)", "La2": "6 Zn (2 at 3.23 and 4 at 3.32 Å), 2 In at 3.44 Å and 6 La (2 at 3.64, 2 at 3.82 and 2 at 3.95 Å)", "Zn": "8 La (2 at 3.23, 2 at 3.28 and 4 at 3.32 Å)", "In": "8 La (4 at 3.32 and 4 at 3.44 Å)"}, "shortest_distances_of_other_pairs_Å": {"Zn–In": 3.81, "Zn–Zn": 3.82, "In–In": 3.82}, "lowest_mixture_of_other_formulas": [{"formula": "La5In3", "space_group": "I4/mcm", "share_of_atoms": 0.444, "formation_energy_eV_per_atom": -0.547, "structure_is_by_analogy": true}, {"formula": "LaZn2", "space_group": "Imma", "share_of_atoms": 0.333, "formation_energy_eV_per_atom": -0.4, "structure_is_from": "the Materials Project"}, {"formula": "LaZn", "space_group": "Pm-3m", "share_of_atoms": 0.222, "formation_energy_eV_per_atom": -0.329, "structure_is_from": "the Materials Project"}], "energy_above_that_mixture_meV_per_atom": 35}, "structure": {"cell": {"a": 5.431, "b": 16.292, "c": 3.817}, "sites": [["La", "2a", 0, 0, 0], ["La", "4i", 0, 0.3243, 0], ["Zn", "4j", 0, 0.164, 0.5], ["In", "2c", 0.5, 0, 0.5]], "relaxed_in": "r²SCAN", "before_relaxation": {"source": "a calculated one from the Alexandria database", "space_group": "Cmmm", "cell": {"a": 5.435, "b": 16.264, "c": 3.819}, "sites": [["La", "2a", 0, 0, 0], ["La", "4i", 0, 0.3255, 0], ["Zn", "4j", 0, 0.1644, 0.5], ["In", "2c", 0.5, 0, 0.5]]}}, "notes_on_the_results": {"notes": ["Another structure of this formula, one from Alexandria in space group P4/mmm, lies 15 meV per atom below the crystal. That structure has a formation energy of −0.430 eV per atom and 27.9 Å³ per atom, and is listed with 6 atoms in its primitive cell. On its own mesh of k-points, that structure's gap is zero in r²SCAN.", "No lower state came from starting with parallel or opposed spins."]}, "run_times": {"relaxation_and_ground_state": ["The learned potential PET-MAD, first guess at the structure, which DFT may not use (6 atoms): 11 s on 4 vCPUs (Intel Xeon).", "r²SCAN single point, 12 runs: from 12 s (6 atoms, 48 k-points, spin-polarised) to 63 s (6 atoms, 224 k-points, spin-polarised, light settings) on 4 vCPUs (Intel Xeon), summing to 6.0 min.", "r²SCAN single point, 6 runs (12 atoms, spin-polarised, light settings): from 9 s (120 k-points) to 21 s (144 k-points) on 16 vCPUs (Intel Xeon), summing to 84 s.", "r²SCAN relaxation (6 atoms, 240 k-points, 4 steps): 25 s on 4 vCPUs (Intel Xeon).", "r²SCAN single point with band energies (6 atoms, 280 k-points, bands at 220 k-points): 12 s on 16 vCPUs (Intel Xeon).", "Together these used 52 vCPU-minutes."]}}